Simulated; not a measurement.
{"formula": "AgPuRuO6", "space_group": "C2/c", "property": "magnetic ground state among collinear orders", "method": {"name": "r²SCAN", "program": "dft", "known_error": "On compounds of Ce, Yb and the actinides in our tests, it told rightly whether a magnet has a net moment or is an antiferromagnet in 29 of 41, and gave moments to 30 of 43 that have no magnetic order."}, "notes": ["The moments are spins alone, and a site's is that within a sphere whose radius is about 0.4 of its atom's shortest bond. That holds only a third to three quarters of a 4d or 5d ion's spin.", "A label such as O1 counts that element's sites, in the structure's order.", "The values with spin–orbit coupling rest on a further run, with no atom moved and the spins started along c. All the others leave it out. A small change in an actinide's spin doesn't show that the coupling matters little.", "A partly filled 5f shell has several states in r²SCAN, and a calculation can end in one that is up to 0.1 eV per atom above the lowest, with another gap and another ranking of the magnetic orders.", "The moments on plutonium are the spins alone, without the orbital moment, which opposes the spin and is usually as large or larger. The real moments on plutonium, and their order, may be quite different, or they may vanish.", "The fillings of the 5f orbitals in these states weren't compared, so some of the difference between them may not be a coupling of the spins.", "r²SCAN puts the filled 5f levels of plutonium too high and the empty ones too low, which can close a gap.", "Without a U, r²SCAN can turn an insulating oxide or halide with moments into a metal.", "The magnetic orders were compared without spin–orbit coupling, which is strong on Ru, and can change which is lowest.", "r²SCAN can give a metal moments that are too large, or that the real one lacks, and can choose the wrong order."], "caution": "Some of these results are doubtful; see the notes after them.", "structure": {"cell": {"a": 5.174, "b": 9.817, "c": 9.427, "beta": 90.34}, "sites": [["Ag", "4a", 0, 0, 0], ["Pu", "4e", 0, 0.3031, 0.25], ["Ru", "4e", 0, 0.6251, 0.25], ["O", "8f", 0.1562, 0.4904, 0.3612], ["O", "8f", 0.1818, 0.2173, 0.8567], ["O", "8f", 0.201, 0.1467, 0.3707]], "relaxed_in": "r²SCAN", "starting_structure": "a calculated one from the Alexandria database"}, "values": {"magnetic_order": "antiferromagnetic", "kind_of_order_is_decided_in_this_method": true, "net_moment_μB_per_formula_unit": 0.0, "site_moments_μB": {"Ag": [0.19, -0.19], "Pu": [2.56, -2.56], "Ru": [1.12, -1.12], "O1": [0.17, -0.17], "O2": [0.12, -0.12]}, "with_spin_orbit": {"sizes_of_spin_moments_μB": {"Ag": 0.17, "Pu": 2.36, "Ru": 1.11, "O": {"from": 0.01, "to": 0.17}}}, "without_it_on_the_same_k_points": {"sizes_of_spin_moments_μB": {"Ag": 0.19, "Pu": 2.56, "Ru": 1.12, "O": {"from": 0.0, "to": 0.17}}}, "list_of_orders": [{"order": "parallel spins", "energy_meV_per_magnetic_atom": 0}, {"order": "spins opposed in all of the Pu–Ru pairs at 3.11 Å, half at 3.12 Å and none at 4.67 Å", "energy_meV_per_magnetic_atom": 22}, {"order": "spins opposed in half of the Pu–Ru pairs at 3.11 Å, 1/4 at 3.12 Å and half at 4.67 Å", "energy_meV_per_magnetic_atom": 22}, {"order": "spins opposed in none of the Pu–Ru pairs at 3.11 Å, none at 3.12 Å and all at 4.67 Å", "energy_meV_per_magnetic_atom": 29}, {"order": "Pu opposed to Ru (spins opposed in all of the Pu–Ru pairs at 3.11 Å, all at 3.12 Å and all at 4.67 Å)", "energy_meV_per_magnetic_atom": 65}]}, "ground_state": {"method": "r²SCAN", "program": "dft", "energy_above_hull_meV_per_atom": 62}, "notes_on_the_results": {"notes": ["By their coarse meshes of k-points, the list's energies can be several meV off.", "The crystal's relaxation began in space group P-31c with 18 atoms in the primitive cell, and didn't keep that symmetry.", "Spins are parallel out to 3.12 Å, and opposed in all of the Pu–Ru pairs at 3.16 Å.", "This is the lowest state found from 15 collinear starts. The list's distances and energies, per Pu or Ru atom, are from rougher runs with fewer k-points, on the structure relaxed from parallel spins. The order that ends lowest has none at 3.11 Å, half at 3.12 Å and all at 4.67 Å opposed. With the two compared states relaxed and with the full k-points, this state lies 93 meV per Pu or Ru atom below parallel spins. The list leaves out further states, from +31 up.", "This order ends lower than any in the list, after a relaxation that strains the crystal by up to 4.4% and shifts atoms by up to 0.35 Å.", "Spin–orbit coupling takes the ground state's density of states at the Fermi level from 0.09 to 0.13 per eV per atom."]}}